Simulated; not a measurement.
{"formula": "Nb2Fe3Ni", "space_group": "P6_3/mmc", "property": "plasma frequency and Fermi velocity", "method": {"name": "r²SCAN", "program": "The DFT code and BoltzTraP2 26.3.1", "known_error": "In our tests on 28 metals, its plasma frequencies missed the measured ones by 13% in the median and were mostly too high, most of all in the magnets Fe and FeSn, at 1.7 and 2.6 times the measured."}, "notes": ["BoltzTraP2 interpolated the bands from 280 irreducible k-points. The sums over the Fermi surface are at 300 K, without spin–orbit coupling. The plasma frequency is Drude's, unscreened. All electrons are taken to have one mean free path λ, which isn't calculated. Correlations that make electrons heavier are left out.", "These are the figures of the magnetic order that is given, and can change much with that order.", "The remaining notes are on the crystal's structure and ground state.", "r²SCAN puts the magnetic metals Cr, Fe and Co too low in energy beside many of their compounds, so one that has been made can seem unstable, most of all where that element is among its competing phases.", "r²SCAN can give a metal moments that are too large, or that the real one lacks, and can choose the wrong order."], "values": {"plasma_frequency_eV": 1.97, "rms_fermi_velocity_1e5_m_per_s": 1.44, "resistivity_times_mean_free_path_1e-16_ohm_m2": 20.5, "lowest_plasma_frequency_eV": 1.21, "highest_plasma_frequency_eV": 2.26, "resistivity_times_mean_free_path_along_best_axis_1e-16_ohm_m2": 16.3, "resistivity_times_mean_free_path_along_worst_axis_1e-16_ohm_m2": 41.5}, "structure": {"cell": {"a": 4.799, "c": 7.989}, "sites": [["Nb", "4f", "1/3", "2/3", 0.0588], ["Fe", "6h", 0.8311, 0.6622, 0.25], ["Ni", "2a", 0, 0, 0]], "relaxed_in": "r²SCAN", "starting_structure": "a calculated one from the Alexandria database"}, "ground_state": {"method": "r²SCAN", "program": "dft", "energy_above_hull_meV_per_atom": 15, "magnetic_order": "antiferromagnetic"}, "notes_on_the_results": {"notes": ["The plasma frequency is 2.26 eV in the ab plane and 1.21 along c, with a root mean square of 1.97. On their own k-mesh, these sums have 0.95 states per eV and atom at the Fermi level.", "The resistivity times λ is 16.3 × 10⁻¹⁶ Ω m² in the ab plane and 41.5 along c, with a harmonic mean of 20.5."]}, "run_times": {"this_property": ["r²SCAN single point with band energies, 5 runs (12 atoms, 847 k-points, spin-polarised): from 19 s (bands at 56 k-points) to 72 s (bands at 320 k-points) on 16 vCPUs, summing to 4.2 min.", "BoltzTraP2, band interpolation and Boltzmann transport, 3 runs (12 atoms): from 8 s (22 bands, 56 irreducible k-points) to 9 s (22 bands, 280 irreducible k-points) on 4 vCPUs (AMD EPYC), summing to 25 s.", "Together these used 68 vCPU-minutes."]}}